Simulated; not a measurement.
{"formula": "EuNi2As2", "space_group": "I4/mmm", "property": "altermagnetism and spin splitting", "method": {"name": "r²SCAN", "program": "dft", "known_error": "Its classing of a given order agreed with a second analysis for all 137 antiferromagnets in our tests, so it is as sure as the calculated order and structure."}, "notes": ["The remaining notes are on the crystal's structure and ground state.", "r²SCAN puts Eu's filled 4f levels too high, which narrows the gap of a compound of divalent Eu or closes it, and its volume can be 5% too small.", "r²SCAN can choose the wrong magnetic order in a metal."], "values": {"is_altermagnet": false, "largest_spin_moment_within_a_sphere_μB": 6.75}, "structure": {"cell": {"a": 4.08, "c": 10.107}, "sites": [["Eu", "2a", 0, 0, 0], ["Ni", "4d", 0, 0.5, 0.25], ["As", "4e", 0, 0, 0.3651]], "relaxed_in": "r²SCAN", "starting_structure": "a calculated one from the Materials Project"}, "ground_state": {"method": "r²SCAN", "program": "dft", "energy_above_hull_meV_per_atom": 0, "magnetic_order": "antiferromagnetic"}, "notes_on_the_results": {"notes": ["In the calculated order, spins are parallel out to 5.77 Å, and opposed in all of the Eu–Eu pairs at 5.82 Å and in none at 8.16 Å. The real crystal's pattern can be another.", "It isn't an altermagnet, since a translation takes one spin's atoms to the other's, which makes the two spins' bands the same at every k-point. None of the orders that were searched is one."]}}